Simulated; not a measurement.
{"formula": "Y2Pt7Ga12", "space_group": "P-6", "property": "orbital make-up of the electronic states", "method": {"name": "r²SCAN, with Löwdin's projections of the states", "program": "our DFT code", "known_error": "In our tests on 61 crystals, our DFT code and VASP agreed within 0.05 eV on a centre and 1 point on a share nine times in ten, but another choice of orbitals often changes a share by 10 to 60% of itself, and typically moves a centre by 0.1 eV, or by 0.3 for an early metal's d and 0.7 for a metal's p."}, "notes": ["Our DFT code projects the states on free atoms' orbitals, made orthogonal by Löwdin's method, and our own script averages over energy, so counts and shares are approximate.", "A shell's centre is the mean energy of the middle 80% of its filled states, over all its element's atoms, and its marks are the means around their 10% and 90% points. Its count includes its share of the bonds, so a formally empty shell has one too.", "Energies are from the Fermi level, and states are counted down to −12 eV, or −17 for Y 4d, Ga 4s and Ga 4p. A shell may have gaps between its marks, so its centre is a mean and needn't be a level. Weight in a distant band can pull a mark far out, and the centre too.", "Densities of states are of both spins, and are converged to about 5%, except beside narrow peaks and in dips. Those at the Fermi level are averaged over about 0.1 eV, so beside a steep edge they take in its tail.", "The rest of the states lies in shells that aren't named, such as most elements' outer s, or in no orbital, as between the atoms. Most metals' empty p shells aren't projected on, so their neighbours' counts and shares take in part of that weight.", "The d shell of Y is wide enough to take in part of the neighbours' states, so its weight in the filled states and at the Fermi level can be too high.", "These states are calculated without spin–orbit coupling, which would split Pt 5d."], "values": {"filled_shells": {"Y 4d": {"electrons_per_atom": 1.9, "centre_eV": -3.03, "lower_mark_eV": -7.5, "upper_mark_eV": -0.5}, "Pt 5d": {"electrons_per_atom": 8.9, "centre_eV": -4.19, "lower_mark_eV": -6.1, "upper_mark_eV": -2.5}, "Ga 4s": {"electrons_per_atom": 1.1, "centre_eV": -7.32, "lower_mark_eV": -10.6, "upper_mark_eV": -2.0}, "Ga 4p": {"electrons_per_atom": 2.2, "centre_eV": -4.41, "lower_mark_eV": -9.1, "upper_mark_eV": -0.9}}, "states_at_the_fermi_level_per_eV_per_atom": 0.2, "mean_states_per_eV_per_atom_in_ranges_from_the_fermi_level": {"−1.5 to 0 eV": 0.33, "−0.3 to 0 eV": 0.21, "0 to 0.3 eV": 0.21, "0 to 1.5 eV": 0.31}, "shares_at_the_fermi_level_percent": {"Ga 4p": 43, "Pt 5d": 22, "Y 4d": 18, "Ga 4s": 9, "the rest": 8}, "states_at_the_fermi_level_per_eV_per_atom_of_its_element": {"Y 4d": 0.38, "Pt 5d": 0.13, "Ga 4s": 0.031, "Ga 4p": 0.15}}, "structure": {"cell": {"a": 9.969, "c": 4.123}, "sites": [["Y", "1a", 0, 0, 0], ["Y", "1d", "1/3", "2/3", 0.5], ["Pt", "1e", "2/3", "1/3", 0], ["Pt", "3j", 0.0343, 0.4583, 0], ["Pt", "3k", 0.2399, 0.2298, 0.5], ["Ga", "3j", 0.1431, 0.7509, 0], ["Ga", "3j", 0.3694, 0.1914, 0], ["Ga", "3k", 0.0216, 0.2827, 0.5], ["Ga", "3k", 0.5335, 0.4126, 0.5]], "relaxed_in": "r²SCAN", "starting_structure": "a calculated one from the Alexandria database"}, "ground_state": {"method": "r²SCAN", "program": "our DFT code", "energy_above_hull_meV_per_atom": 33, "magnetic_order": "none"}, "notes_on_the_results": {"notes": ["Within 1.5 eV of the Fermi level the density of states, per eV and atom and averaged over about 0.1 eV, is highest (0.42) at +1.25 eV. Within 1.5 eV of the Fermi level it is lowest (0.20) at −0.05 eV."]}, "run_times": {"this_property": ["Our DFT code, r²SCAN single point with density of states (21 atoms, 144 k-points, 1,024-point k-mesh for the density of states): 1.8 min on 16 vCPUs (Intel Xeon)."]}}